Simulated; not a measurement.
{"series": "On surfaces of AlF₃, Si(CH₃)₃(NMe₂) hands one NMe₂ to a metal atom, and leaves with one of the surface's halogen atoms", "what_changes": "the face or the site", "about": "These values are gathered from the members' own records, and the series may have further members that aren't given here. A pair of members is compared in the methods that have both. The methods disagree on it if two put it in opposite orders, each by more than any stated margin, and it's otherwise too close to tell if one is within that margin. Signs are counted likewise. A percentage is null where the mean size is within the margin. Agreement between methods doesn't show that they're right.", "quantities": [{"quantity": "the barrier from the lowest earlier minimum on the surface to the saddle, in eV", "methods_and_checks": ["A model of a step in thermal atomic layer etching. Materials and reagents are varied systematically, so this pair needn't be a known or workable etch. A star marks what is bound to the surface. Each gas is the one written molecule, though some would condense or form dimers, as those of Al and Ga do strongly. Plane-wave PAW DFT on slabs in the DFT code, with no zero-point terms. A learned potential proposed the structures, r²SCAN+rVV10 converged them, and any other method is a single point on those. This sort missed our check against the temperatures at which chlorosilanes begin to exchange Cl for F on fluoride powders, which tests only an order. Over 14 cases, the path's highest point over the free reagent in r²SCAN+rVV10 put 16 of 22 like pairs (73%) in the measured order, where the mark was 75% and chance gives 50%. No other reagent or sort of surface was tested. Si(CH₃)₄, which doesn't react, lay above SiCl₄ on 5 of the 5 fluorides that have both values, where the mark was 5 of 6. No single step's measured barrier was found. RPBE has no dispersion term, so can put a state that dispersion binds, as it does a large adsorbed molecule, far too high. The methods' agreement is therefore also counted without it. A search with twice the effort and another seed led DFT to a highest saddle or a product over 0.1 eV lower in 8 of 28 repeated cases (by up to 1.19 eV), and to another sort of outcome in 3. On bare oxides alone, it found a lower one in 4 of 7. "], "members": [{"member": "α-AlF₃(01-12) at its fivefold site", "note": "F* + Si(CH₃)₃(NMe₂) → NMe₂* + SiF(CH₃)₃. NMe₂ is dimethylamide. Si goes to a terminal F that isn't bonded to that Al atom. In r²SCAN+rVV10 this path's own products lie 1.1 eV above the saddle. Its own record lists a doubt.", "r²SCAN+rVV10": 1.46, "HSE06-D3(BJ)": 1.49, "rev-vdW-DF2": 1.37, "RPBE": 1.3, "ωB97M-V": 1.5}, {"member": "α-AlF₃(01-12) at its sixfold site", "note": "F* + Si(CH₃)₃(NMe₂) → NMe₂* + SiF(CH₃)₃. NMe₂ is dimethylamide. Si goes to a terminal F of the same Al atom. The path starts after a move of one of the surface's F, whose barrier is unknown. In r²SCAN+rVV10 this path's own products lie 0.7 eV above the saddle. Its own record lists a doubt. It counts from the gas bound at another site.", "r²SCAN+rVV10": 1.07, "HSE06-D3(BJ)": 1.07, "rev-vdW-DF2": 0.92, "RPBE": 0.72, "ωB97M-V": 1.08}, {"member": "α-AlF₃(01-12) with one added AlF₃ unit", "note": "F* + Si(CH₃)₃(NMe₂) → NMe₂* + SiF(CH₃)₃. NMe₂ is dimethylamide. Si goes to a bridging F of the same Al atom. In r²SCAN+rVV10 this path's own products lie 1.1 eV above the saddle. Its path ends far above the lowest product."}], "agreement": {"margin": 0.03, "all methods but RPBE": {"on_each_member's_sign": {"agree": 2, "disagree": 0}, "on_each_pair's_order": {"agree": 1, "disagree": 0}}, "all methods": {"on_each_member's_sign": {"agree": 2, "disagree": 0}, "on_each_pair's_order": {"agree": 1, "disagree": 0}}, "HSE06-D3(BJ) against r²SCAN+rVV10": {"on_each_member's_sign": {"agree": 2, "disagree": 0}, "on_each_pair's_order": {"agree": 1, "disagree": 0}, "mean_difference": 0.015, "mean_absolute_difference_as_percent_of_the_mean_size": 1.2, "mean_absolute_difference_in_changes_between_members_as_percent_of_their_mean_size": 7.7}, "rev-vdW-DF2 against r²SCAN+rVV10": {"on_each_member's_sign": {"agree": 2, "disagree": 0}, "on_each_pair's_order": {"agree": 1, "disagree": 0}, "mean_difference": -0.12, "mean_absolute_difference_as_percent_of_the_mean_size": 9.5, "mean_absolute_difference_in_changes_between_members_as_percent_of_their_mean_size": 15.4}, "ωB97M-V against r²SCAN+rVV10": {"on_each_member's_sign": {"agree": 2, "disagree": 0}, "on_each_pair's_order": {"agree": 1, "disagree": 0}, "mean_difference": 0.025, "mean_absolute_difference_as_percent_of_the_mean_size": 2.0, "mean_absolute_difference_in_changes_between_members_as_percent_of_their_mean_size": 7.7}, "RPBE against r²SCAN+rVV10": {"on_each_member's_sign": {"agree": 2, "disagree": 0}, "on_each_pair's_order": {"agree": 1, "disagree": 0}, "mean_difference": -0.255, "mean_absolute_difference_as_percent_of_the_mean_size": 20.2, "mean_absolute_difference_in_changes_between_members_as_percent_of_their_mean_size": 48.7}}}, {"quantity": "the saddle's energy from the gas, in eV", "methods_and_checks": ["A model of a step in thermal atomic layer etching. Materials and reagents are varied systematically, so this pair needn't be a known or workable etch. A star marks what is bound to the surface. Each gas is the one written molecule, though some would condense or form dimers, as those of Al and Ga do strongly. Plane-wave PAW DFT on slabs in the DFT code, with no zero-point terms. A learned potential proposed the structures, r²SCAN+rVV10 converged them, and any other method is a single point on those. This sort missed our check against the temperatures at which chlorosilanes begin to exchange Cl for F on fluoride powders, which tests only an order. Over 14 cases, the path's highest point over the free reagent in r²SCAN+rVV10 put 16 of 22 like pairs (73%) in the measured order, where the mark was 75% and chance gives 50%. No other reagent or sort of surface was tested. Si(CH₃)₄, which doesn't react, lay above SiCl₄ on 5 of the 5 fluorides that have both values, where the mark was 5 of 6. No single step's measured barrier was found. RPBE has no dispersion term, so can put a state that dispersion binds, as it does a large adsorbed molecule, far too high. The methods' agreement is therefore also counted without it. A search with twice the effort and another seed led DFT to a highest saddle or a product over 0.1 eV lower in 8 of 28 repeated cases (by up to 1.19 eV), and to another sort of outcome in 3. On bare oxides alone, it found a lower one in 4 of 7. "], "members": [{"member": "α-AlF₃(01-12) at its fivefold site", "note": "F* + Si(CH₃)₃(NMe₂) → NMe₂* + SiF(CH₃)₃. NMe₂ is dimethylamide. Si goes to a terminal F that isn't bonded to that Al atom. In r²SCAN+rVV10 this path's own products lie 1.1 eV above the saddle. Its own record lists a doubt.", "r²SCAN+rVV10": -0.1, "HSE06-D3(BJ)": 0.15, "rev-vdW-DF2": 0.17, "RPBE": 1.85, "ωB97M-V": -0.07}, {"member": "α-AlF₃(01-12) at its sixfold site", "note": "F* + Si(CH₃)₃(NMe₂) → NMe₂* + SiF(CH₃)₃. NMe₂ is dimethylamide. Si goes to a terminal F of the same Al atom. The path starts after a move of one of the surface's F, whose barrier is unknown. In r²SCAN+rVV10 this path's own products lie 0.7 eV above the saddle. Its own record lists a doubt.", "r²SCAN+rVV10": -0.49, "HSE06-D3(BJ)": -0.27, "rev-vdW-DF2": -0.27, "RPBE": 1.27, "ωB97M-V": -0.48}, {"member": "α-AlF₃(01-12) with one added AlF₃ unit", "note": "F* + Si(CH₃)₃(NMe₂) → NMe₂* + SiF(CH₃)₃. NMe₂ is dimethylamide. Si goes to a bridging F of the same Al atom. In r²SCAN+rVV10 this path's own products lie 1.1 eV above the saddle. Its path ends far above the lowest product."}], "agreement": {"margin": 0.03, "all methods but RPBE": {"on_each_member's_sign": {"agree": 1, "disagree": 1}, "on_each_pair's_order": {"agree": 1, "disagree": 0}}, "all methods": {"on_each_member's_sign": {"agree": 0, "disagree": 2}, "on_each_pair's_order": {"agree": 1, "disagree": 0}}, "HSE06-D3(BJ) against r²SCAN+rVV10": {"on_each_member's_sign": {"agree": 1, "disagree": 1}, "on_each_pair's_order": {"agree": 1, "disagree": 0}, "mean_difference": 0.235, "mean_absolute_difference_as_percent_of_the_mean_size": 79.7, "mean_absolute_difference_in_changes_between_members_as_percent_of_their_mean_size": 7.7}, "rev-vdW-DF2 against r²SCAN+rVV10": {"on_each_member's_sign": {"agree": 1, "disagree": 1}, "on_each_pair's_order": {"agree": 1, "disagree": 0}, "mean_difference": 0.245, "mean_absolute_difference_as_percent_of_the_mean_size": 83.1, "mean_absolute_difference_in_changes_between_members_as_percent_of_their_mean_size": 12.8}, "ωB97M-V against r²SCAN+rVV10": {"on_each_member's_sign": {"agree": 2, "disagree": 0}, "on_each_pair's_order": {"agree": 1, "disagree": 0}, "mean_difference": 0.02, "mean_absolute_difference_as_percent_of_the_mean_size": 6.8, "mean_absolute_difference_in_changes_between_members_as_percent_of_their_mean_size": 5.1}, "RPBE against r²SCAN+rVV10": {"on_each_member's_sign": {"agree": 0, "disagree": 2}, "on_each_pair's_order": {"agree": 1, "disagree": 0}, "mean_difference": 1.85, "mean_absolute_difference_as_percent_of_the_mean_size": 628.8, "mean_absolute_difference_in_changes_between_members_as_percent_of_their_mean_size": 48.7}}}, {"quantity": "the adsorption energy, in eV", "methods_and_checks": ["A model of a step in thermal atomic layer etching. Materials and reagents are varied systematically, so this pair needn't be a known or workable etch. A star marks what is bound to the surface. Each gas is the one written molecule, though some would condense or form dimers, as those of Al and Ga do strongly. Plane-wave PAW DFT on slabs in the DFT code, with no zero-point terms. A learned potential proposed the structures, r²SCAN+rVV10 converged them, and any other method is a single point on those. This sort missed our check against the temperatures at which chlorosilanes begin to exchange Cl for F on fluoride powders, which tests only an order. Over 14 cases, the path's highest point over the free reagent in r²SCAN+rVV10 put 16 of 22 like pairs (73%) in the measured order, where the mark was 75% and chance gives 50%. No other reagent or sort of surface was tested. Si(CH₃)₄, which doesn't react, lay above SiCl₄ on 5 of the 5 fluorides that have both values, where the mark was 5 of 6. No single step's measured barrier was found. RPBE has no dispersion term, so can put a state that dispersion binds, as it does a large adsorbed molecule, far too high. The methods' agreement is therefore also counted without it. A search with twice the effort and another seed led DFT to a highest saddle or a product over 0.1 eV lower in 8 of 28 repeated cases (by up to 1.19 eV), and to another sort of outcome in 3. On bare oxides alone, it found a lower one in 4 of 7. "], "members": [{"member": "α-AlF₃(01-12) at its fivefold site", "note": "F* + Si(CH₃)₃(NMe₂) → NMe₂* + SiF(CH₃)₃. NMe₂ is dimethylamide. Its own record lists a doubt.", "r²SCAN+rVV10": -1.56, "HSE06-D3(BJ)": -1.34, "rev-vdW-DF2": -1.19, "RPBE": 0.55, "ωB97M-V": -1.56}, {"member": "α-AlF₃(01-12) at its sixfold site", "note": "F* + Si(CH₃)₃(NMe₂) → NMe₂* + SiF(CH₃)₃. NMe₂ is dimethylamide. Its own record lists a doubt.", "r²SCAN+rVV10": -1.56, "HSE06-D3(BJ)": -1.34, "rev-vdW-DF2": -1.19, "RPBE": 0.55, "ωB97M-V": -1.56}, {"member": "α-AlF₃(01-12) with one added AlF₃ unit", "note": "F* + Si(CH₃)₃(NMe₂) → NMe₂* + SiF(CH₃)₃. NMe₂ is dimethylamide. Its own record lists a doubt.", "r²SCAN+rVV10": -1.47, "HSE06-D3(BJ)": -1.41, "rev-vdW-DF2": -1.4, "RPBE": -0.5, "ωB97M-V": -1.5}], "agreement": {"margin": 0.03, "all methods but RPBE": {"on_each_member's_sign": {"agree": 3, "disagree": 0}, "on_each_pair's_order": {"agree": 0, "disagree": 2, "too_close_to_tell": 1}}, "all methods": {"on_each_member's_sign": {"agree": 1, "disagree": 2}, "on_each_pair's_order": {"agree": 0, "disagree": 2, "too_close_to_tell": 1}}, "HSE06-D3(BJ) against r²SCAN+rVV10": {"on_each_member's_sign": {"agree": 3, "disagree": 0}, "on_each_pair's_order": {"agree": 0, "disagree": 2, "too_close_to_tell": 1}, "mean_difference": 0.167, "mean_absolute_difference_as_percent_of_the_mean_size": 10.9, "mean_absolute_difference_in_changes_between_members_as_percent_of_their_mean_size": 177.8}, "rev-vdW-DF2 against r²SCAN+rVV10": {"on_each_member's_sign": {"agree": 3, "disagree": 0}, "on_each_pair's_order": {"agree": 0, "disagree": 2, "too_close_to_tell": 1}, "mean_difference": 0.27, "mean_absolute_difference_as_percent_of_the_mean_size": 17.6, "mean_absolute_difference_in_changes_between_members_as_percent_of_their_mean_size": 333.3}, "ωB97M-V against r²SCAN+rVV10": {"on_each_member's_sign": {"agree": 3, "disagree": 0}, "on_each_pair's_order": {"agree": 2, "disagree": 0, "too_close_to_tell": 1}, "mean_difference": -0.01, "mean_absolute_difference_as_percent_of_the_mean_size": 0.7, "mean_absolute_difference_in_changes_between_members_as_percent_of_their_mean_size": 33.3}, "RPBE against r²SCAN+rVV10": {"on_each_member's_sign": {"agree": 1, "disagree": 2}, "on_each_pair's_order": {"agree": 0, "disagree": 2, "too_close_to_tell": 1}, "mean_difference": 1.73, "mean_absolute_difference_as_percent_of_the_mean_size": 113.1, "mean_absolute_difference_in_changes_between_members_as_percent_of_their_mean_size": 1266.7}}}, {"quantity": "the reaction energy, in eV", "methods_and_checks": ["A model of a step in thermal atomic layer etching. Materials and reagents are varied systematically, so this pair needn't be a known or workable etch. A star marks what is bound to the surface. Each gas is the one written molecule, though some would condense or form dimers, as those of Al and Ga do strongly. Plane-wave PAW DFT on slabs in the DFT code, with no zero-point terms. A learned potential proposed the structures, r²SCAN+rVV10 converged them, and any other method is a single point on those. This sort missed our check against the temperatures at which chlorosilanes begin to exchange Cl for F on fluoride powders, which tests only an order. Over 14 cases, the path's highest point over the free reagent in r²SCAN+rVV10 put 16 of 22 like pairs (73%) in the measured order, where the mark was 75% and chance gives 50%. No other reagent or sort of surface was tested. Si(CH₃)₄, which doesn't react, lay above SiCl₄ on 5 of the 5 fluorides that have both values, where the mark was 5 of 6. No single step's measured barrier was found. RPBE has no dispersion term, so can put a state that dispersion binds, as it does a large adsorbed molecule, far too high. The methods' agreement is therefore also counted without it. A search with twice the effort and another seed led DFT to a highest saddle or a product over 0.1 eV lower in 8 of 28 repeated cases (by up to 1.19 eV), and to another sort of outcome in 3. On bare oxides alone, it found a lower one in 4 of 7. "], "members": [{"member": "α-AlF₃(01-12) at its fivefold site", "note": "F* + Si(CH₃)₃(NMe₂) → NMe₂* + SiF(CH₃)₃. NMe₂ is dimethylamide. The surface after is in the lowest form that was found with the ligand on that atom, and not the path's own. Its own record lists a doubt.", "r²SCAN+rVV10": 0.11, "rev-vdW-DF2": 0.14, "RPBE": 0.64, "HSE06-D3(BJ)": 0.2, "ωB97M-V": 0.07}, {"member": "α-AlF₃(01-12) at its sixfold site", "note": "F* + Si(CH₃)₃(NMe₂) → NMe₂* + SiF(CH₃)₃. NMe₂ is dimethylamide. The surface after is in the lowest form that was found with the ligand on that atom, and not the path's own. Its own record lists a doubt.", "r²SCAN+rVV10": 0.0, "rev-vdW-DF2": 0.08, "RPBE": 0.52, "HSE06-D3(BJ)": 0.11, "ωB97M-V": 0.08}, {"member": "α-AlF₃(01-12) with one added AlF₃ unit", "note": "F* + Si(CH₃)₃(NMe₂) → NMe₂* + SiF(CH₃)₃. NMe₂ is dimethylamide. The surface after is in the lowest form that was found with the ligand on that atom, and not the path's own. Its own record lists a doubt.", "r²SCAN+rVV10": -0.75, "rev-vdW-DF2": -0.7, "RPBE": -0.27, "HSE06-D3(BJ)": -0.7, "ωB97M-V": -0.78}], "agreement": {"margin": 0.03, "all methods but RPBE": {"on_each_member's_sign": {"agree": 2, "disagree": 0, "too_close_to_tell": 1}, "on_each_pair's_order": {"agree": 2, "disagree": 0, "too_close_to_tell": 1}}, "all methods": {"on_each_member's_sign": {"agree": 2, "disagree": 0, "too_close_to_tell": 1}, "on_each_pair's_order": {"agree": 2, "disagree": 0, "too_close_to_tell": 1}}, "rev-vdW-DF2 against r²SCAN+rVV10": {"on_each_member's_sign": {"agree": 2, "disagree": 0, "too_close_to_tell": 1}, "on_each_pair's_order": {"agree": 3, "disagree": 0}, "mean_difference": 0.0533, "mean_absolute_difference_as_percent_of_the_mean_size": 18.6, "mean_absolute_difference_in_changes_between_members_as_percent_of_their_mean_size": 5.8}, "HSE06-D3(BJ) against r²SCAN+rVV10": {"on_each_member's_sign": {"agree": 2, "disagree": 0, "too_close_to_tell": 1}, "on_each_pair's_order": {"agree": 3, "disagree": 0}, "mean_difference": 0.0833, "mean_absolute_difference_as_percent_of_the_mean_size": 29.1, "mean_absolute_difference_in_changes_between_members_as_percent_of_their_mean_size": 7.0}, "ωB97M-V against r²SCAN+rVV10": {"on_each_member's_sign": {"agree": 2, "disagree": 0, "too_close_to_tell": 1}, "on_each_pair's_order": {"agree": 2, "disagree": 0, "too_close_to_tell": 1}, "mean_difference": 0.00333, "mean_absolute_difference_as_percent_of_the_mean_size": 17.4, "mean_absolute_difference_in_changes_between_members_as_percent_of_their_mean_size": 14.0}, "RPBE against r²SCAN+rVV10": {"on_each_member's_sign": {"agree": 2, "disagree": 0, "too_close_to_tell": 1}, "on_each_pair's_order": {"agree": 3, "disagree": 0}, "mean_difference": 0.51, "mean_absolute_difference_as_percent_of_the_mean_size": 177.9, "mean_absolute_difference_in_changes_between_members_as_percent_of_their_mean_size": 5.8}}}]}